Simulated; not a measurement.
{"material": "amorphous Si₅₉Al₃₃Li₈ oxide", "nominal_atomic_percent": {"Al": 12.15, "Li": 2.95, "O": 63.17, "Si": 21.73}, "how_its_cells_were_made": "The learned potential PET-MAD-S 1.6 cooled 6 melts of about 101 atoms (starting temperature 4200 to 4500 K) at 120 K/ps, with its pressure corrected to DFT's, to 45% of their starting temperature, and then to 300 K in a few ps. VASP, in r²SCAN+rVV10 without spin, then relaxed each glass's atoms and volume at 0 K. Springs kept the hot anions from pairing. So fast a quench leaves more disorder than a real glass has, and the composition may really crystallise or unmix.", "cells": 6, "density": {"method": "The volume that VASP's r²SCAN+rVV10 gave after the learned potential's quench.", "known_error": "It was 4% from the measured density (root mean square) in 45 oxide glasses and dense films.", "caution": "Some of these results are doubtful; see the notes after them.", "g_per_cm3": 2.45, "notes_on_the_results": {"caution": ["In cell 2, 9.4% of the volume lies over 2.2 Å from any atom, where another cell of this glass has 1%. Such holes can put the density, the conductivity and the dielectric constants far under a dense film's."]}}, "thermal_conductivity": {"method": "Calculated by the harmonic theory of Allen and Feldman, in r²SCAN+rVV10 without spin, by our plane-wave PAW DFT code. That relaxed each cell's atoms again at its volume, to 0.003 eV/Å, and found its force constants by perturbation theory, at 500 eV and Γ. They were interpolated to 4×4×4 wavevectors, with the long-ranged forces of the Born charges. A mode's diffusivity sums its couplings to the others by the heat flux, and we gave that sum's delta function a Gaussian's standard deviation of 1.4 to 1.5 meV, which is four spacings of the lower half of the modes. The modes have Bose–Einstein statistics, and the structure is frozen at every temperature. Anharmonicity, the long free paths of sound waves, any electrons' heat and a film's interfaces are left out.", "known_error": "It usually reads low, and it failed its check on films. For about 55 bulk oxide glasses at room temperature, it gave a median 0.8 of the measured value, and 0.65 to 1.1 for eight in ten. About a quarter of those were measured as diffusivities, which we multiplied by our own heat capacities. For 19 oxide and nitride films the median was 0.8 too, but that range was 0.5 to 1.6, and it predicted the changes between one laboratory's films no better than assuming none. In–Zn and In–Ga–Zn oxides read 0.45 to 0.75, and no oxide of Hf or Zr could be checked. Other temperatures are nearly unchecked, and the cold values can be much lower still, as Si₃N₄'s was at 100 K.", "numerical_tests": "In tests on three to fourteen oxide cells each, other k-points, a higher cutoff or HSE06 moved the value at 300 K by under 2%. Twice the atoms moved Al₂O₃'s by 2%, and SiO₂'s by −1 ± 8%. VASP's force constants, with our own sum, agreed within 3% in two cells.", "cautions": ["Some of these results are doubtful; see the notes after them."], "at_300_k_w_per_m_k": 1.02, "its_standard_error_over_the_cells": 0.03, "by_cell_at_300_k_w_per_m_k": {"1": 1.1, "2": 0.873, "3": 1.01, "4": 1.05, "5": 1.05, "6": 1.02}, "thermal_diffusivity_at_300_k_mm2_per_s": 0.533, "by_temperature_w_per_m_k": {"100 K": 0.475, "150 K": 0.683, "200 K": 0.83, "250 K": 0.937, "300 K": 1.02, "400 K": 1.12, "500 K": 1.19, "600 K": 1.23}, "notes_on_the_results": {"cautions": ["In cell 2, some interpolated modes away from Γ are imaginary, and are left out."]}}, "minimum_thermal_conductivity": {"method": "Cahill and Pohl's formula, for comparison, with the speeds of sound from Voigt's averages of VASP's r²SCAN+rVV10 elastic constants. For those a learned potential proposed how the ions follow a strain.", "known_error": "For about 75 oxides and nitrides, the value at 300 K was a median 1.0 times the measured one, and 0.7 to 1.6 for eight in ten. Such cells' Young's moduli average about a fifth under the measured ones, so the speeds are probably a tenth low.", "longitudinal_and_transverse_speeds_km_per_s": [6.36, 3.7], "at_300_k_w_per_m_k": 1.1, "at_high_temperature_w_per_m_k": 1.4}, "thermodynamics": {"method": "Our harmonic sums over the same r²SCAN+rVV10 modes of our DFT code, at constant volume.", "known_error": "They weren't checked against measurements. They leave out anharmonicity, expansion, the glass transition and the configurational entropy.", "heat_capacity_j_per_g_k": {"100 K": 0.268, "150 K": 0.432, "200 K": 0.57, "250 K": 0.684, "300 K": 0.779, "400 K": 0.92, "500 K": 1.01, "600 K": 1.08}, "vibrational_entropy_at_300_k_j_per_k_and_mole_of_atoms": 14.2, "zero_point_energy_mev_per_atom": 98.6}, "vibrations": {"method": "Our sums over the same harmonic r²SCAN+rVV10 modes and Allen–Feldman diffusivities of our DFT code, with the cells pooled. A participation ratio is 1 where all atoms share a mode's energy equally.", "known_error": "They weren't checked against measurements. In four cells of various glasses, VASP's wavenumbers agreed within about 5 cm⁻¹ (root mean square). So small a cell describes the lowest band poorly, and overstates a localised mode's participation ratio.", "columns": ["per cent of the modes", "their mean diffusivity in mm²/s", "per cent of the conductivity at 300 K", "their mean participation ratio at Γ", "per cent of the infrared intensity at Γ, by the Born charges of every cell"], "by_wavenumber_per_cm": {"0 to 100": [5.1, 0.961, 14.7, 0.48, 0.2], "100 to 200": [12.0, 0.752, 26.4, 0.48, 1.1], "200 to 300": [13.0, 0.613, 21.6, 0.46, 2.4], "300 to 400": [14.0, 0.488, 16.6, 0.47, 6.5], "400 to 500": [11.3, 0.378, 9.1, 0.45, 10.0], "500 to 600": [7.1, 0.326, 4.1, 0.36, 5.9], "600 to 700": [6.6, 0.326, 3.1, 0.32, 6.3], "700 to 800": [7.4, 0.237, 2.0, 0.28, 7.3], "800 to 900": [5.1, 0.139, 0.7, 0.16, 9.5], "900 to 1000": [4.4, 0.12, 0.3, 0.1, 14.5], "1000 to 1100": [7.1, 0.188, 0.7, 0.17, 21.5], "1100 to 1200": [5.6, 0.272, 0.6, 0.16, 12.7], "1200 to 1300": [1.2, 0.222, 0.1, 0.07, 2.2]}}, "dielectric_response": {"method": "Perturbation theory in r²SCAN+rVV10 by our DFT code, on a shifted 2×2×2 mesh, with the ions' part from the harmonic modes at Γ. One soft mode can dominate that part in a cell, so these are medians over every cell.", "known_error": "These weren't themselves checked against measurements. In 356 oxide cells both constants were a median 2% above those of a method in VASP, whose static constant erred by about 25% against measured oxides. That one was 1.6 to 1.8 times too high for five of nine films with much La or Zr, and only 0.4 to 0.6 of the four highest measured constants, those of Nb₂O₅, SrTa₂O₆, LaLuO₃ and a bismuth borate.", "electronic_dielectric_constant": 2.36, "static_dielectric_constant": 5.17, "mean_born_charges_e": {"Al": 2.69, "Li": 1.09, "O": -1.66, "Si": 3.17}}, "run_times": ["r²SCAN+rVV10 relaxation, perturbation theory with a field and Allen–Feldman sums in our DFT code, 6 runs (98 to 103 atoms): 341 to 447 s each on 16 vCPUs (AMD EPYC)."]}